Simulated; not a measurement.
{"formula": "Na3AlS3", "space_group": "P2_1/c", "property": "surface energy and band edges", "of": {"face": "(1 0 -2)", "termination": "Na, with Na at 0.38 Å and 2 S at 1.01 Å beneath it as cut"}, "method": {"name": "r²SCAN on a slab, with HSE06 for the band edges that are marked so", "program": "dft", "known_error": "In our tests on ten faces, ionisation energies were on average 0.4 eV off in HSE06 and 0.8 in r²SCAN, and up to 1.1 and 1.7 too low (MgO), and seven faces' affinities 0.3 and 0.4 eV off on average, and up to 0.9 and 1.2; the surface energy is untested."}, "notes": ["The band edges are the crystal's own, and leave out the face's states in the gap.", "The cut breaks 16.0 Na–S (2.76 to 2.94 Å) bonds per nm², for the two new faces together.", "The slab is bare and stoichiometric. A learned potential (PET-OMat) chose its cut and starting positions, from which r²SCAN relaxed it, with its middle held. A reconstruction may have been missed.", "The remaining notes are on the crystal's structure and ground state.", "The gap in r²SCAN is typically 20 to 30% too narrow, by our tests."], "caution": "Some of these results are doubtful; see the notes after them.", "values": {"surface_energy_J_per_m2": 0.41, "ionisation_energy_eV": 4.56, "electron_affinity_eV": 0.73, "ionisation_energy_hse06_eV": 4.98, "electron_affinity_hse06_eV": 0.76, "gap_at_face_eV": 3.43, "empty_surface_states_below_conduction_bottom_eV": 0.4, "tensile_surface_stress_averaged_over_directions_N_per_m": 0.1, "outer_atoms_move_out_from_slab_middle_A": {"Na": -0.25}}, "structure": {"cell": {"a": 7.156, "b": 6.866, "c": 14.49, "beta": 119.14}, "sites": [["Na", "4e", 0.0678, 0.0347, 0.2904], ["Na", "4e", 0.2689, 0.5091, 0.6136], ["Na", "4e", 0.3035, 0.0093, 0.6002], ["Al", "4e", 0.3366, 0.6384, 0.4192], ["S", "4e", 0.0542, 0.7476, 0.9263], ["S", "4e", 0.3438, 0.7362, 0.2752], ["S", "4e", 0.3528, 0.1963, 0.9307]], "relaxed_in": "r²SCAN", "starting_structure": "a calculated one from the Materials Cloud three-dimensional crystals database, as copied in the data set Massive Atomic Diversity", "slab": {"atoms": 84, "thickness_A": 18.6, "surface_cell": {"a": 6.87, "b": 14.59, "gamma": 90.0}}}, "ground_state": {"method": "r²SCAN", "program": "dft", "energy_above_hull_meV_per_atom": 0, "magnetic_order": "none"}, "notes_on_the_results": {"notes": ["Relaxing moves Na atoms by up to 1.1 Å, so the values are of a face that has rearranged, and may no longer end as it was cut.", "The lowest of the face's empty states lies only 1.13 eV under the vacuum level, and so may reach well outside the face.", "Another cut of this face gives 0.34 J/m²."]}, "run_times": {"this_property": ["The learned potential PET-OMat, first guess at the structure, which DFT may not use (28 atoms): 11 s on 4 vCPUs (AMD EPYC).", "The learned potential PET-OMat, screening and relaxations of candidate slabs, 3 runs (at most 128 atoms): from 54 s (1 face) to 14 min (13 faces) on 16 vCPUs (AMD EPYC), summing to 18 min.", "r²SCAN relaxation in a fixed cell, 8 runs (cell with vacuum): from 17 s (28 atoms, 9 k-points, 5 steps) to 52 s (56 atoms, 6 k-points, 9 steps) on 16 vCPUs (AMD EPYC), summing to 4.9 min.", "r²SCAN single point, 7 runs (cell with vacuum): from 16 s (56 atoms, 6 k-points) to 39 s (84 atoms, 6 k-points) on 16 vCPUs (AMD EPYC), summing to 3.0 min.", "r²SCAN single point, 8 runs: from 18 s (28 atoms, 18 k-points) to 44 s (56 atoms, 2 k-points, cell with vacuum) on 4 vCPUs (AMD EPYC), summing to 4.2 min.", "r²SCAN single point with band energies, 4 runs (cell with vacuum): from 43 s (56 atoms, 9 k-points, bands at 16 k-points) to 83 s (84 atoms, 6 k-points, bands at 14 k-points) on 16 vCPUs (AMD EPYC), summing to 4.2 min.", "r²SCAN single point with band energies, 2 runs (28 atoms, bands at 1 k-point): 13 s (8 k-points) and 15 s (12 k-points) on 4 vCPUs (AMD EPYC).", "HSE06 single point with band energies (28 atoms, 8 k-points, bands at 3 k-points): 22 s on 16 vCPUs (AMD EPYC).", "HSE06 single point, 4 runs (cell with vacuum): from 28 s (28 atoms, 4 k-points) to 52 s (56 atoms, 2 k-points) on 16 vCPUs (AMD EPYC), summing to 2.9 min.", "Together these used 9.2 vCPU-hours.", "These runs were for 4 cuts of its faces together."]}}